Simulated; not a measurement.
{"formula": "Gd2AuAl6Si4", "space_group": "R-3m", "property": "relaxed structure and formation energy", "method": {"name": "r²SCAN", "program": "our DFT code", "known_error": "On alloys and other crystals with few anions or none in our tests, it missed measured formation enthalpies by 0.05 eV per atom and volumes by 1.5% on average. Its competing phases and elements may have used one too. Put on one zero, their energies agreed within 0.13 meV per atom in nine of ten, but about one magnetic run in fifty ended in another state."}, "notes": ["A learned potential took the relaxation's first steps, and DFT finished it. No distortion of lower symmetry was looked for, except any that an order of spins or orbitals brings, so the crystal may be unstable against one.", "The values with spin–orbit coupling rest on a further run, with no atom moved and the spins started along c. All the others leave it out. In our tests on six compounds, our DFT code and VASP differed by 0.01 eV per atom on average in the coupling's effect on the formation energy.", "The hull is built from a list of measured and predicted phases of these elements, in the same method. Most of those were relaxed by a learned potential and then loosely by DFT, which in a few left the potential's cell as it was.", "In our tests the cohesive energies of 22 transition metals missed by 0.4 eV per atom on average, and a compound carries its elements' errors in proportion.", "The states at the Fermi level are averaged over about 0.1 eV.", "A label such as Al1 counts that element's sites, in the structure's order.", "Our list of phases has no other structure of this formula, so none was compared.", "r²SCAN can choose the wrong magnetic order in a metal."], "caution": "Some of these results are doubtful; see the notes after them.", "values": {"formation_energy_eV_per_atom": -0.432, "energy_above_hull_meV_per_atom": 0, "cohesive_energy_eV_per_atom": 4.41, "band_gap_eV": 0.0, "states_at_fermi_level_per_eV_per_atom": 0.25, "unenhanced_sommerfeld_coefficient_mJ_per_K2_per_mol_of_atoms": 0.58, "density_g_per_cm3": 5.07, "volume_Å3_per_atom": 19.8, "magnetic_order": "ferromagnetic", "kind_of_order_is_decided_in_this_method": false, "net_moment_μB_per_formula_unit": 14.32, "formation_energy_with_spin_orbit_eV_per_atom": -0.443, "band_gap_with_spin_orbit_eV": 0.0, "states_at_fermi_level_with_spin_orbit_per_eV_per_atom": 0.25, "dimensions_of_bonding": 3, "is_polar": false, "nearest_neighbours_Å": {"Al–Si": 2.5, "Au–Al": 2.55, "Gd–Si": 2.98}, "neighbours": {"Gd": "6 Si (3 at 2.98 and 3 at 2.99 Å) and 6 Al (3 at 3.42 and 3 at 3.50 Å)", "Au": "8 Al (6 at 2.55 and 2 at 2.60 Å) [cube]", "Al1": "3 Si at 2.54 Å, 1 Au at 2.60 Å, 3 Al at 3.00 Å and 3 Gd at 3.50 Å", "Al2": "4 Si (3 at 2.50 and 1 at 2.53 Å), 3 Al at 3.06 Å and 3 Gd at 3.42 Å", "Al3": "3 Au at 2.55 Å, 1 Si at 2.57 Å and 6 Al (3 at 2.92 and 3 at 3.00 Å)", "Si1": "4 Al (3 at 2.50 and 1 at 2.53 Å) and 3 Gd at 2.99 Å", "Si2": "4 Al (3 at 2.54 and 1 at 2.57 Å) and 3 Gd at 2.98 Å"}, "shortest_distances_of_other_pairs_Å": {"Si–Si": 3.99}, "lowest_mixture_of_other_formulas": [{"formula": "GdAl2Si2", "space_group": "P-3m1", "share_of_atoms": 0.673, "formation_energy_eV_per_atom": -0.407, "structure_is_from": "the Materials Project"}, {"formula": "GdAu4Al8Si", "space_group": "I4/mmm", "share_of_atoms": 0.269, "formation_energy_eV_per_atom": -0.56, "structure_is_by_analogy": true}, {"formula": "Al", "share_of_atoms": 0.038}, {"formula": "Si", "share_of_atoms": 0.019}], "energy_above_that_mixture_meV_per_atom": -8}, "measured": ["Measured at an unlisted temperature: a = 4.175 Å and c = 50.593 Å (Latturner et al., Inorganic Chemistry, 2003; COD 4312596). The relaxed volume is 1.1% larger. In the measured cell, the relaxed fractional coordinates put every atom within 0.02 Å of its measured place.", "Measured: volume 19.58 Å³/atom (293 K, diffraction)."], "structure": {"cell": {"a": 4.185, "c": 50.895}, "sites": [["Gd", "6c", 0, 0, 0.4341], ["Au", "3a", 0, 0, 0], ["Al", "6c", 0, 0, 0.051], ["Al", "6c", 0, 0, 0.1851], ["Al", "6c", 0, 0, 0.3172], ["Si", "6c", 0, 0, 0.1354], ["Si", "6c", 0, 0, 0.2668]], "relaxed_in": "r²SCAN", "before_relaxation": {"source": "a measured one from the Crystallography Open Database", "space_group": "R-3m", "cell": {"a": 4.175, "c": 50.593}, "sites": [["Gd", "6c", 0, 0, 0.4341], ["Au", "3a", 0, 0, 0], ["Al", "6c", 0, 0, 0.0513], ["Al", "6c", 0, 0, 0.1853], ["Al", "6c", 0, 0, 0.3174], ["Si", "6c", 0, 0, 0.1354], ["Si", "6c", 0, 0, 0.2666]]}}, "notes_on_the_results": {"notes": ["The formation energy is relative to ferromagnetic hcp Gd, fcc Au, fcc Al and diamond Si.", "The relaxed crystal is itself among the listed phases, one from the Materials Project, and the Materials Project or the COD lists a sample in its space group.", "The magnetic order is undecided, since the lowest states are too close to rank with confidence."]}, "run_times": {"relaxation_and_ground_state": ["Our DFT code, r²SCAN single point (13 atoms, 49 k-points, spin-polarised): 13 s on 4 vCPUs (AMD EPYC).", "Our DFT code, r²SCAN single point, 12 runs (spin-polarised): from 8 s (13 atoms, 200 k-points, light settings) to 65 s (52 atoms, 100 k-points, light settings) on 16 vCPUs (AMD EPYC), summing to 3.5 min.", "Our DFT code, r²SCAN relaxation (13 atoms, 196 k-points, spin-polarised, 6 steps): 16 s on 16 vCPUs (AMD EPYC).", "Our DFT code, r²SCAN single point with band energies (13 atoms, 361 k-points, bands at 111 k-points, spin-polarised): 22 s on 16 vCPUs (AMD EPYC).", "Our DFT code, r²SCAN single point with density of states (13 atoms, 100 k-points, 800-point k-mesh for the density of states, spin-polarised): 15 s on 16 vCPUs (AMD EPYC).", "Our DFT code, r²SCAN+SOC single point with density of states (13 atoms, 100 k-points, 800-point k-mesh for the density of states): 2.6 min on 16 vCPUs (AMD EPYC).", "Together these used 1.9 vCPU-hours."]}}